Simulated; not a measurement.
{"formula": "Sr2La3CoFe4O15", "space_group": "R3m", "property": "relaxed structure and formation energy", "method": {"name": "r²SCAN+U (U = 2.3 eV on Co and 2.5 eV on Fe)", "program": "dft", "known_error": "On oxides and halides with a U in our tests, it missed measured formation enthalpies by 0.03 eV per atom and volumes by 1% on average. Its competing phases and elements may have used one too. Put on one zero, their energies agreed within 0.13 meV per atom in nine of ten, but about one magnetic run in fifty ended in another state."}, "notes": ["A learned potential took the relaxation's first steps, and DFT finished it. No distortion of lower symmetry was looked for, except any that an order of spins or orbitals brings, so the crystal may be unstable against one.", "The hull is built from a list of measured and predicted phases of these elements, in the same method. Most of those were relaxed by a learned potential and then loosely by DFT, which in a few left the potential's cell as it was.", "The energies of the metals with a U, and of O₂, F₂ and Cl₂, each have a shift that is fitted to measured formation enthalpies.", "A label such as Sr1 counts that element's sites, in the structure's order.", "The formation energy is relative to fcc Sr (ferromagnetic in r²SCAN, unlike the real metal; the moments lower that metal by about 8 meV per Sr atom), double hcp La, Co's fitted energy, Fe's fitted energy and O₂'s fitted energy.", "Our list of phases has no other structure of this formula, so none was compared.", "The relaxed crystal is itself among the listed phases, one from the Materials Project.", "r²SCAN+U can choose the wrong magnetic order, or give one to a crystal that really has none."], "caution": "Some of these results are doubtful; see the notes after them.", "values": {"formation_energy_eV_per_atom": -2.527, "energy_above_hull_meV_per_atom": 23, "band_gap_eV": 0.0, "states_at_fermi_level_per_eV_per_atom": 0.04, "unenhanced_sommerfeld_coefficient_mJ_per_K2_per_mol_of_atoms": 0.1, "density_g_per_cm3": 6.41, "volume_Å3_per_atom": 11.55, "magnetic_order": "antiferromagnetic", "kind_of_order_is_decided_in_this_method": false, "net_moment_μB_per_formula_unit": 0.0, "dimensions_of_bonding": 3, "is_polar": true, "nearest_neighbours_Å": {"Fe–O": 1.89, "Co–O": 1.9, "La–O": 2.6, "Sr–O": 2.65}, "neighbours": {"Sr1 and Sr2": "12 O at 2.65 to 2.86 Å [SrO₁₂ cuboctahedron]", "La1 and La2": "12 O at 2.60 to 2.85 Å [LaO₁₂ cuboctahedron]", "La3": "12 O (3 at 2.66, 3 at 2.71 and 6 at 2.73 Å) [LaO₁₂ cuboctahedron]", "Co": "6 O (3 at 1.90 and 3 at 1.91 Å) [CoO₆ octahedron]", "Fe1, Fe3 and Fe4": "6 O at 1.91 to 2.00 Å [FeO₆ octahedron, angles 86 to 93°]", "Fe2": "6 O (3 at 1.89 and 3 at 1.90 Å) [FeO₆ octahedron]", "O1 and O5": "1 Co at 1.90 to 1.91 Å, 1 Fe at 1.91 to 1.95 Å (Co–O–Fe 178 to 179°), 2 La at 2.60 to 2.73 Å and 2 Sr at 2.65 to 2.73 Å", "O2 and O4": "2 Fe at 1.90 to 1.98 Å (175 to 179° apart), 3 La at 2.66 to 2.85 Å and 1 Sr at 2.82 to 2.86 Å", "O3": "2 Fe at 1.89 and 2.00 Å (177° apart), 2 La at 2.71 and 2.84 Å and 2 Sr at 2.74 Å"}, "shortest_distances_of_other_pairs_Å": {"La–Co": 3.21, "La–Fe": 3.21, "Sr–Fe": 3.23, "Sr–Co": 3.25, "Sr–La": 3.77, "Co–Fe": 3.83, "Fe–Fe": 3.88, "La–La": 3.96}, "lowest_mixture_of_other_formulas": [{"formula": "Sr3LaFe4O12", "space_group": "Im-3m", "share_of_atoms": 0.533, "formation_energy_eV_per_atom": -2.396, "structure_is_by_analogy": true}, {"formula": "La2CoFeO6", "space_group": "P2_1/c", "share_of_atoms": 0.4, "formation_energy_eV_per_atom": -2.707, "structure_is_from": "the Materials Project"}, {"formula": "LaFeO3", "space_group": "Pnma", "share_of_atoms": 0.067, "formation_energy_eV_per_atom": -2.848, "structure_is_from": "the Materials Project"}], "energy_above_that_mixture_meV_per_atom": 23}, "structure": {"cell": {"a": 5.465, "c": 33.493}, "sites": [["Sr", "3a", 0, 0, 0], ["Sr", "3a", 0, 0, 0.2045], ["La", "3a", 0, 0, 0.3975], ["La", "3a", 0, 0, 0.605], ["La", "3a", 0, 0, 0.8021], ["Co", "3a", 0, 0, 0.3016], ["Fe", "3a", 0, 0, 0.1017], ["Fe", "3a", 0, 0, 0.5027], ["Fe", "3a", 0, 0, 0.701], ["Fe", "3a", 0, 0, 0.9036], ["O", "9b", 0.163, 0.837, 0.3348], ["O", "9b", 0.1642, 0.8358, 0.7375], ["O", "9b", 0.1652, 0.8348, 0.5342], ["O", "9b", 0.1713, 0.8287, 0.1357], ["O", "9b", 0.1683, 0.8317, 0.9352]], "relaxed_in": "r²SCAN+U (U = 2.3 eV on Co and 2.5 eV on Fe)", "before_relaxation": {"source": "a calculated one from the Materials Project", "space_group": "R3m", "cell": {"a": 5.512, "c": 33.77}, "sites": [["Sr", "3a", 0, 0, 0], ["Sr", "3a", 0, 0, 0.2038], ["La", "3a", 0, 0, 0.3987], ["La", "3a", 0, 0, 0.6033], ["La", "3a", 0, 0, 0.8025], ["Co", "3a", 0, 0, 0.3016], ["Fe", "3a", 0, 0, 0.1014], ["Fe", "3a", 0, 0, 0.5026], ["Fe", "3a", 0, 0, 0.6996], ["Fe", "3a", 0, 0, 0.9037], ["O", "9b", 0.1635, 0.8365, 0.3348], ["O", "9b", 0.1637, 0.8363, 0.7365], ["O", "9b", 0.1672, 0.8328, 0.5344], ["O", "9b", 0.1695, 0.8305, 0.1339], ["O", "9b", 0.1694, 0.8306, 0.9356]]}}, "notes_on_the_results": {"notes": ["The states at the Fermi level are averaged over about 0.1 eV. Its bands overlap so little that this average may be what gives it most of them, so they and the Sommerfeld coefficient are only rough.", "Through its 12 O, Sr1 shares faces with 6 La, 3 Co and 5 Fe, and corners with 9 Sr and 3 La. Through its 12 O, Sr2 shares faces with 6 La, 1 Co and 7 Fe, and corners with 9 Sr and 3 La. Through its 12 O, La1 shares faces with 3 Sr, 3 La, 1 Co and 7 Fe, and corners with 3 Sr and 9 La. Through its 12 O, La2 shares faces with 6 Sr, 3 Co and 5 Fe, and corners with 12 La. Through its 12 O, La3 shares faces with 3 Sr, 3 La and 8 Fe, and corners with 3 Sr and 9 La. Through its 6 O, Co shares faces with 4 Sr and 4 La, and corners with 6 Fe. Through its 6 O, each Fe shares faces with 2 to 4 Sr and 4 to 6 La, and corners with 0 to 3 Co and 3 to 6 Fe (Fe–O–Fe 175 to 179°).", "The magnetic order is undecided, since a last start reached a state below the one that is given, and no other orders were tried there.", "Against the structure on which the magnetic orders were first compared, the lowest one's relaxation shifts atoms by up to 0.05 Å.", "Relaxed from bonds that are long and short in turn from ion to ion, which the starting structure's symmetry forbids, the crystal reaches a state with opposed spins that lies 68 meV per Co or Fe atom below the state that is given. That shifts atoms by up to 0.29 Å, and the gain includes any tilts or other moves that come with it. So it would distort, and the values are the undistorted crystal's.", "Occupations of the d shells' natural orbitals, out of 1 for each spin, with U = 2.3 eV on Co and 2.5 eV on Fe: Co, majority 0.99 × 3, 0.41 × 2 and minority 0.98 × 3, 0.26 × 2; Fe1, majority 1.00 × 3, 0.93 × 2 and minority 0.30 × 2, 0.12 × 3; Fe2, majority 1.00 × 3, 0.83 × 2 and minority 0.33 × 2, 0.17 × 3; Fe3, majority 1.00 × 3, 0.97 × 2 and minority 0.26 × 2, 0.12 × 3. Other sites are left out.", "The electrons with a U may settle in several states, and this is the lowest that a search found in this cell.", "Any gap is under 0.05 eV, as the valence and conduction bands touch or nearly do. They are at most 0.03 eV apart.", "The crystal comes out as a metal with its U, which suits insulators: a U favours moments, and an order of charges or orbitals that would open a gap can be missed."]}, "run_times": {"relaxation_and_ground_state": ["The learned potential PET-OMat, first guess at the structure, which DFT may not use (25 atoms): 9 s on 4 vCPUs (Intel Xeon).", "r²SCAN+U single point, 9 runs (25 atoms, spin-polarised): from 33 s (32 k-points) to 1.8 min (49 k-points) on 4 vCPUs (AMD EPYC), summing to 10 min.", "r²SCAN+U single point, 72 runs (spin-polarised): from 15 s (25 atoms, 100 k-points, light settings) to 4.0 min (100 atoms, 64 k-points, light settings) on 16 vCPUs (AMD EPYC), summing to 60 min.", "r²SCAN+U search for the lowest filling of the orbitals, 2 runs (25 atoms, 16 k-points, spin-polarised, light settings): 4.1 to 5.6 min each on 4 vCPUs (AMD EPYC).", "r²SCAN+U search for the lowest filling of the orbitals, 3 runs (50 atoms, spin-polarised, light settings): from 36 s (16 k-points) to 32 min (9 k-points) on 16 vCPUs (AMD EPYC), summing to 53 min.", "r²SCAN+U relaxation, 11 runs (spin-polarised): from 69 s (25 atoms, 196 k-points, 6 steps) to 22 min (50 atoms, 100 k-points, 13 steps) on 16 vCPUs (AMD EPYC), summing to 65 min.", "r²SCAN+U single point (25 atoms, 100 k-points, light settings): 75 s on 4 vCPUs (AMD EPYC).", "r²SCAN+U single point, 2 runs (50 atoms, 64 k-points, spin-polarised, light settings): 51 to 54 s each on 16 vCPUs (AMD EPYC).", "r²SCAN+U relaxation (25 atoms, 196 k-points, spin-polarised, 9 steps): 7.3 min on 16 vCPUs (AMD EPYC).", "r²SCAN+U single point with band energies, 2 runs (50 atoms, 196 k-points, spin-polarised): 2.6 min (bands at 27 k-points) and 3.5 min (bands at 56 k-points) on 16 vCPUs (AMD EPYC).", "Together these used 53 vCPU-hours."]}}